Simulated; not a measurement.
{"title": "Ca dissolved in Ta₂C", "series": ["Ca in conducting carbides, on a metal's site", "Guests in Ta₂C, on the Ta site"], "method": "Plane-wave PAW DFT in our DFT code, in a neutral periodic cell of the ideal crystal, of fixed size, at 0 K, with no zero-point energy or spin–orbit coupling. The learned potential PET-OMat-S 1.0 proposed starting structures, and gives none of the values. r²SCAN relaxed them with quicker settings: a 2×2×2 k-mesh, a smearing of 0.2 eV, coarser grids, larger cores for a host's late metals, and plane waves that fade out around 390 eV. r²SCAN's energies are single points at those structures, on a 6×6×6 mesh (interpolated from a coarser one) with that cutoff at 390 eV and a search for lower electronic and magnetic states, and are extrapolated from a smearing of 0.1 eV to none. PBEsol, RPBE and optB86b-vdW gave single points on the coarse mesh, with spin only where r²SCAN has moments and with those structures stretched to each one's own lattice, and take r²SCAN's correction for the mesh. Tantalum has 13 valence electrons.", "definitions": "A solution energy is that of putting one guest atom in the crystal, and is positive where that costs energy. The guest comes from face-centred cubic Ca. A removed host atom goes to a reservoir at either of two limits. Each is where the host meets that pure element (body-centred cubic Ta; diamond) or, if that comes first, where the other element's vacancies cost nothing. Each method has its own limits, which are named as in r²SCAN. These are outer bounds, which ignore antisites, the host's other compounds and any that the guest would form. A relaxation volume is by how much the defect would swell the crystal at a fixed shape (which the bulk modulus also assumes), from the cell's pressure. The strain energy is roughly what that swelling would take off the solution energy, and hasn't been taken off. A route's highest saddle includes the making of any vacancy, and so is its activation energy in equilibrium, along its easiest direction. Routes and sites that aren't listed aren't compared, and may be lower.", "known_errors": "These solution energies haven't been checked against measurements. In compounds, activation energies were on average 51% off the measured ones, and 9 of 10 were too high. That misses our mark for the values. In tests, a final mesh 1.6 times as dense moved 9 solution energies by 0.03 eV on average (0.9% of their size, and 0.06 eV at most). Cells of twice the size moved 15 solution energies by 0.05 eV on average (1.4% of their size, and 0.19 eV at most). VASP in our DFT code's place moved 9 solution energies by 0.01 eV on average (0.3% of their size, and 0.03 eV at most).", "host": {"name": "Ta₂C", "structure": "anti-CdI₂ type", "space_group": "P-3m1 (164)", "r²SCAN lattice constants, Å": [3.11, 3.11, 4.942], "r²SCAN bulk modulus, GPa": 270, "supercell": "108 sites, at least 11.85 Å from their images", "formation energy, eV per atom": {"r²SCAN": -0.73, "PBEsol": -0.67, "RPBE": -0.66, "optB86b-vdW": -0.66}, "r²SCAN mean Bader charges, e": {"Ta": 1.0, "C": -2.01}, "r²SCAN chemical potentials, in eV from the pure elements'": {"Ta-rich": {"Ta": 0.0, "C": -2.19}, "C-rich": {"Ta": -1.1, "C": 0.0}}}, "sites": {"on the Ta site": {"solution energy, eV": {"against pure Ta": {"r²SCAN": 3.47, "PBEsol": 3.55, "RPBE": 3.56, "optB86b-vdW": 3.31}, "Ta-rich": {"r²SCAN": 3.47, "PBEsol": 3.55, "RPBE": 3.56, "optB86b-vdW": 3.31}, "C-rich": {"r²SCAN": 2.38, "PBEsol": 2.55, "RPBE": 2.57, "optB86b-vdW": 2.32}}, "agreement": "r²SCAN, PBEsol, RPBE and optB86b-vdW put its value against pure Ta from 3.31 to 3.56 eV, a spread of 7% of r²SCAN's value.", "in r²SCAN": {"guest's nearest atoms' distances, Å": {"C": [2.37, 2.37, 2.37], "Ta": [2.99, 2.99, 2.99]}, "guest's Bader charge, e": 1.18, "guest's Bader volume, Å³": 10.5, "guest's moment, μB": 0.0, "relaxation volume, Å³": 6.6, "those distances in the perfect crystal, Å": {"C": [2.19, 2.19, 2.19]}, "guest's distance from the site, Å": 0.13, "largest move of a host atom, Å": 0.1, "strain energy of the fixed cell, eV": 0.02, "atoms around the guest (x y z from it, Å)": "C -1.62 -0.94 1.44; C 0.00 1.87 1.44; C 1.62 -0.94 1.44; Ta 1.60 0.92 -2.36; Ta 0.00 -1.84 -2.36; Ta -1.60 0.92 -2.36; Ta -1.56 -2.69 0.15; Ta -1.55 2.70 0.15; Ta -3.11 -0.01 0.15; Ta 1.56 -2.69 0.15; Ta 3.11 -0.01 0.15; Ta 1.55 2.70 0.15; Ta 0.00 -1.78 2.64; Ta -1.54 0.89 2.64; Ta 1.54 0.89 2.64"}}}, "compared": {"Ta-rich": {"each route's highest saddle over the guest on its lowest site, eV": {"by Ta vacancies": {"r²SCAN": 8.4, "PBEsol": 8.46, "RPBE": 7.91, "optB86b-vdW": 8.18}}}, "C-rich": {"each route's highest saddle over the guest on its lowest site, eV": {"by Ta vacancies": {"r²SCAN": 7.3, "PBEsol": 7.46, "RPBE": 6.92, "optB86b-vdW": 7.19}}}}, "run_times": ["r²SCAN relaxation of the perfect supercell, in our DFT code (108 atoms): 64 s on 16 vCPUs (AMD EPYC).", "r²SCAN single points at the full cutoff, on the fine mesh with a search for lower electronic states, and on the coarse mesh, in our DFT code (108 atoms): 641 s on 16 vCPUs (AMD EPYC).", "single points in PBEsol, RPBE, optB86b-vdW, in our DFT code (108 atoms): 114 s on 8 vCPUs (AMD EPYC).", "relaxations of a reference crystal or molecule in each functional, in our DFT code, 8 runs (1 to 8 atoms): 4 to 23 s each on 8 vCPUs (AMD EPYC, Intel Xeon 6975P-C).", "a search for single sites' forms with the learned potential PET-OMat-S 1.0, which only proposes structures (108 atoms): 41 s on 4 vCPUs (AMD EPYC).", "r²SCAN relaxations of one site, in our DFT code (108 atoms): 78 s on 8 vCPUs (AMD EPYC 9755).", "r²SCAN single points at the full cutoff, on the fine mesh with a search for lower electronic states, and on the coarse mesh, in our DFT code (108 atoms): 28 s on one H100.", "single points in PBEsol, RPBE, optB86b-vdW, in our DFT code (108 atoms): 10 s on one H100."]}